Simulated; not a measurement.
{"formula": "CrHf3Se8", "space_group": "R-3m", "property": "magnetic moments under pressure", "method": {"name": "r²SCAN+rVV10, from cells of slightly less and more volume with the shape and atoms relaxed, at 0 K", "program": "dft", "known_error": "In our tests of r²SCAN on three strongly magnetic metals, the net moment's fall with pressure was within 12% of the measured one in two of them, but three times too small in YFe₂, and in 29 crystals whose d ln m/d ln V was 1 or more, another meta-GGA found no magnetic order in half, and typically differed by a factor of two in the rest."}, "notes": ["Its molecules, chains or layers are only weakly bound to one another, so the modulus, and any slope per GPa, is rough.", "The values leave out spin–orbit coupling.", "The remaining notes are on the crystal's structure and ground state.", "Without a U, r²SCAN+rVV10 can turn an insulating sulfide or selenide with moments into a metal, as r²SCAN did GaV₄S₈ in our tests, though most such metals had no gap in HSE06 either.", "r²SCAN+rVV10 can give a metal moments that are too large, or that the real one lacks, and can choose the wrong order."], "caution": "The crystal's structure or ground state is in some doubt; see the notes after the results.", "structure": {"cell": {"a": 7.361, "c": 18.88}, "sites": [["Cr", "3a", 0, 0, 0], ["Hf", "9e", 0.5, 0, 0], ["Se", "6c", 0, 0, 0.2487], ["Se", "18h", 0.1612, 0.8388, 0.0815]], "relaxed_in": "r²SCAN+rVV10", "starting_structure": "a calculated one from the Alexandria database"}, "values": {"log_moment_slope_with_log_volume": 0.07, "hydrostatic_bulk_modulus_GPa": 28.8}, "ground_state": {"method": "r²SCAN+rVV10", "program": "dft", "energy_above_hull_meV_per_atom": 50, "magnetic_order": "antiferromagnetic", "kind_of_order_is_decided_in_this_method": false}, "notes_on_the_results": {"notes": ["With 2% less and more volume (steps of 0.02 in ln V), and the shape and atoms relaxed, in the same magnetic order, the pressure changes by +0.65 and −0.50 GPa, which is a bulk modulus of 28.8 GPa. Each 1% of volume changes a by 0.12% and c by 0.76%.", "The integral of the spin density's size, which is 0.32 μB per atom, changes by −0.23% when squeezed and by +0.04% when stretched, so d ln m/d ln V is 0.07.", "The remaining notes are on the crystal's structure and ground state.", "The crystal's relaxation began in space group C2/m with 12 atoms in the primitive cell, and ended within 0.03 Å of the higher symmetry of space group R-3m.", "The magnetic order is undecided, since the lowest states are too close to rank with confidence.", "The ground state's Fermi level lies about 0.5 eV below a gap of about 0.7 eV, with 2 holes between them for every 24 atoms."]}, "run_times": {"this_property": ["r²SCAN+rVV10 relaxation in a fixed cell, 9 runs (24 atoms, 192 k-points, spin-polarised): from 86 s (1 step) to 2.9 min (4 steps) on 16 vCPUs (AMD EPYC), summing to 20 min."]}}